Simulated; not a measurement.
{"formula": "YCu3Ti4O12", "space_group": "Im-3", "property": "magnetic ordering temperature, exchange couplings and magnons", "method": {"name": "r²SCAN linear response, with a classical Monte Carlo", "program": "The DFT code and UppASD 6.0.2"}, "notes": ["These values belong to the calculated collinear order, which may well not be the real one, and another order would have others.", "The spins are turned slightly, with all the electrons free to relax, and the energy is mapped on E = −Σ J e·e over pairs of unit vectors, so a positive J favours parallel spins.", "The response leaves out the U with which the crystal was relaxed.", "The Curie–Weiss temperature is much rougher than an ordering temperature, and can have the wrong sign where couplings compete.", "A coupling's neighbours are the number of such pairs that an atom of its first site has, on average.", "The remaining notes are on the crystal's structure and ground state.", "r²SCAN+U can choose the wrong magnetic order, or give one to a crystal that really has none."], "caution": "Some of these results are doubtful; see the notes after them.", "values": {"curie_temperature_K": 75, "mean_field_temperature_K": 91, "curie_weiss_temperature_K": 91, "model_keeps_the_order": true, "magnon_bandwidth_meV": 99, "spin_wave_stiffness_meV_Å2": 499, "exchange_stiffness_pJ_per_m": 2.0, "mean_spins_with_what_they_induce_μB": {"Cu": 0.67}, "chief_couplings": [{"pair": "Cu–Cu", "distance_Å": 3.71, "neighbours": 4, "J_meV": 0.04}, {"pair": "Cu–Cu", "distance_Å": 5.25, "neighbours": 8, "J_meV": 0.31}, {"pair": "Cu–Cu", "distance_Å": 6.42, "neighbours": 8, "J_meV": 1.44}, {"pair": "Cu–Cu", "distance_Å": 7.42, "neighbours": 2, "J_meV": 4.16}, {"pair": "Cu–Cu", "distance_Å": 7.42, "neighbours": 4, "J_meV": 0.3}, {"pair": "Cu–Cu", "distance_Å": 8.29, "neighbours": 16, "J_meV": 0.02}, {"pair": "Cu–Cu", "distance_Å": 10.49, "neighbours": 4, "J_meV": 0.15}, {"pair": "Cu–Cu", "distance_Å": 10.49, "neighbours": 8, "J_meV": -0.04}]}, "structure": {"cell": {"a": 7.418}, "sites": [["Y", "2a", 0, 0, 0], ["Cu", "6b", 0, 0.5, 0.5], ["Ti", "8c", 0.25, 0.25, 0.25], ["O", "24g", 0, 0.1773, 0.2955]], "relaxed_in": "r²SCAN+U (U = 3 eV on Cu and 1.4 eV on Ti)", "starting_structure": "a calculated one from the Materials Project"}, "ground_state": {"method": "r²SCAN+U", "program": "dft", "energy_above_hull_meV_per_atom": 35, "magnetic_order": "ferromagnetic", "kind_of_order_is_decided_in_this_method": false}, "notes_on_the_results": {"notes": ["An oxide or a halide without a gap is often a false metal, whose couplings can be far from the real crystal's.", "In this calculation it is a metal.", "All of one atom's couplings add up to: Cu +23.5 meV. The model fades them out between 12 and 24 Å, and each sum is of the faded ones, though the chief couplings are given whole.", "In the model this order is stable against every small turn, so no spiral, canting or other order lies lower.", "Moments this small change their size as they turn, which the model leaves out, so the temperatures may be wrong by a factor of two or more.", "The magnons are from linear spin-wave theory without anisotropy. The higher magnons would be broadened by the electrons' spin flips. The model holds these small moments at a fixed size, so its magnons may be far off.", "The response is on a k-mesh of 512 points, with a smearing of 0.1 eV.", "A metal's distant couplings converge slowly. In our test on 142 metals of up to 16 atoms, by the force theorem, a k-mesh 1.5 times as fine, with the couplings faded out by 36 Å, changed the mean-field temperature by a median 1%. It changed those stiffnesses and magnon speeds that we would give as values by a median 3%, and one in ten by over 14%, and it reversed the order's stability against small turns in 9 of the metals.", "The remaining notes are on the crystal's structure and ground state.", "The magnetic order is undecided, since the lowest states are too close to rank with confidence.", "The ground state's Fermi level lies about 0.3 eV above a gap of about 1.2 eV, with 1 electron between them for every 20 atoms.", "The crystal comes out as a metal with its U, which suits insulators: a U favours moments, and an order of charges or orbitals that would open a gap can be missed."]}, "run_times": {"this_property": ["r²SCAN single point (20 atoms, 5×5×5 k-mesh, spin-polarised, light settings): 14 s on 4 vCPUs (Intel Xeon).", "r²SCAN single point with exchange couplings (20 atoms, 8×8×8 k-mesh, spin-polarised): 5.8 min on 8 vCPUs (Intel Xeon).", "UppASD, classical Heisenberg Monte Carlo temperature scan with the model's ground state and spin waves (3 spins and 1,281 couplings per cell, supercells of some thousands of spins): 2.9 min on 2 vCPUs (AMD EPYC).", "Together these used 53 vCPU-minutes."]}}